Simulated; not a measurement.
{"formula": "PbSn2GeTe4", "space_group": "P2/m", "property": "refractive index and optical absorption", "method": {"name": "r²SCAN with spin–orbit coupling, by independent particles, without excitons, local fields or phonons", "program": "dft"}, "notes": ["Optical spectrum by independent particles, in the DFT code with r²SCAN and spin–orbit coupling, on the structure that r²SCAN+rVV10 relaxed, without excitons, local fields or phonons. Each transition is smeared by 0.1 eV, which limits how well an onset is placed.", "The remaining notes are on the crystal's structure and ground state.", "The ground state's two gaps alone don't show whether spin–orbit coupling has inverted the bands.", "Without spin–orbit coupling, the gap in r²SCAN+rVV10 of a compound of Pb, Bi or Po can be far wider than the real one, as it is in PbTe and Bi₂Te₃."], "caution": "Some of these results are doubtful; see the notes after them.", "structure": {"cell": {"a": 7.684, "b": 4.438, "c": 7.716, "beta": 109.43}, "sites": [["Pb", "1a", 0, 0, 0], ["Sn", "1e", 0.5, 0.5, 0], ["Sn", "1g", 0.5, 0, 0.5], ["Ge", "1f", 0, 0.5, 0.5], ["Te", "2m", 0.2412, 0, 0.7358], ["Te", "2n", 0.2496, 0.5, 0.2615]], "relaxed_in": "r²SCAN+rVV10", "starting_structure": "a calculated one from the Alexandria database"}, "values": {"refractive_index_at_589_nm": null, "onset_of_direct_absorption_at_1_per_μm_eV": null}, "ground_state": {"method": "r²SCAN+rVV10", "program": "dft", "energy_above_hull_meV_per_atom": 37, "magnetic_order": "none"}, "notes_on_the_results": {"notes": ["Since the spectrum couldn't be moved to HSE06's gap, none of the figures in these notes is given as a value.", "The coupling has inverted r²SCAN's bands, as their symmetry shows, so the gap has closed and opened again. A shift would move such a gap the wrong way. So the spectrum isn't moved to HSE06's gap. r²SCAN's least direct gap is 0.10 eV with the coupling and 0.14 without, and its band gap 0.07 and 0.14.", "Averaged over polarisations, absorption reaches 1 per μm (10⁴ cm⁻¹) at 0.12 eV, which is 0.05 eV above the band gap of 0.07 eV, and 10 per μm at 0.60 eV. At 589 nm (2.10 eV) it is 117 per μm.", "The polarisations' onsets lie close together: their spread, from where one reaches 1 per μm to where all do, is 0.01 eV.", "Up to 7 eV, the mean ε₂, smoothed by 0.1 eV, has peaks of 16 at 0.2 eV, 78 at 1.6 eV and 5.3 at 6.4 eV.", "With the ions held, the mean permittivity is 73.23 in the static limit, for a long-wave index of 8.56 and a birefringence of 0.338. At 589 nm the mean refractive index is 3.08 (3.12 at 26° from c, 3.03 along b and 3.10 at 45° from a), with a birefringence of 0.090. That photon's energy lies above the direct gap, so the index there is the real part of a complex one, and can change fast with the wavelength. The mean index doesn't rise from 656 nm to 486, where it is 4.01 and 2.32, so it has no Abbe number.", "Sunlight (AM1.5G) offers 69.0 mA/cm² above the band gap of 0.07 eV, of which a film 500 nm thick on a mirror, with no reflection at its front, absorbs 68.4. With only the radiative loss of a perfect absorber with that gap, the film's efficiency would be 0.1%.", "Without the coupling, by the same functional and shift, absorption would reach 1 per μm at 0.39 eV, which is 0.25 eV above its band gap of 0.14 eV; at 589 nm the absorption would be 116 per μm and the index 3.55; the film's efficiency would be 0.4%.", "With the coupling the unshifted direct gap is under 0.15 eV. In this sum one k-point at so narrow a gap stands for its whole cell of the mesh, or is missed, so the absorption near the edge and the permittivity can be out several times over."], "on_the_method": {"known_error": "Our tests don't cover a spectrum that fails its checks."}}, "run_times": {"this_property": ["r²SCAN single point, 2 runs (8 atoms): 8 s (36 k-points) and 15 s (144 k-points) on 4 vCPUs (Intel Xeon).", "r²SCAN single point with band energies (8 atoms, 96 k-points, bands at 134 k-points): 16 s on 16 vCPUs (Intel Xeon).", "r²SCAN single point with band energies, 2 runs (8 atoms, 96 k-points): 13 s (bands at 10 k-points) and 14 s (bands at 20 k-points) on 4 vCPUs (Intel Xeon).", "HSE06 single point with band energies, 4 runs (8 atoms, 54 k-points, bands at 5 k-points): 28 to 48 s each on 16 vCPUs (Intel Xeon), summing to 2.3 min.", "r²SCAN+SOC single point with band energies (8 atoms, 54 k-points, with a search for the band edges over many further k-points): 23 s on 16 vCPUs (Intel Xeon).", "r²SCAN+SOC ground state and band symmetries (8 atoms, 96 k-points): 2.0 min on 16 vCPUs (Intel Xeon).", "r²SCAN+SOC single point with independent-particle optics (8 atoms, 180 k-points, 1,440-point k-mesh for the optics, 208 bands): 11 min on 16 vCPUs (Intel Xeon).", "r²SCAN single point with independent-particle optics (8 atoms, 180 k-points, 1,440-point k-mesh for the optics, 104 bands): 74 s on 16 vCPUs (Intel Xeon).", "r²SCAN single point with independent-particle optics (8 atoms, 120 k-points, 60-point k-mesh for the optics, 104 bands, k·p interpolation between the k-points): 82 s on 4 vCPUs (Intel Xeon).", "Together these used 4.6 vCPU-hours."]}}